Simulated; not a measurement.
{"formula": "ScCu5Al2", "space_group": "P4/mmm", "property": "orbital make-up of the electronic states", "method": {"name": "r²SCAN, with Löwdin's projections of the states", "program": "our DFT code", "known_error": "In our tests on 61 crystals, our DFT code and VASP agreed within 0.05 eV on a centre and 1 point on a share nine times in ten, but another choice of orbitals often changes a share by 10 to 60% of itself, and typically moves a centre by 0.1 eV, or by 0.3 for an early metal's d and 0.7 for a metal's p."}, "notes": ["Our DFT code projects the states on free atoms' orbitals, made orthogonal by Löwdin's method, and our own script averages over energy, so counts and shares are approximate.", "A shell's centre is the mean energy of the middle 80% of its filled states, over all its element's atoms, and its marks are the means around their 10% and 90% points. Its count includes its share of the bonds, so a formally empty shell has one too.", "Energies are from the Fermi level, and states are counted down to −12 eV, or −17 for Sc 3d and Al 3p. A shell may have gaps between its marks, so its centre is a mean and needn't be a level. Weight in a distant band can pull a mark far out, and the centre too.", "Densities of states are of both spins, and are converged to about 5%, except beside narrow peaks and in dips. Those at the Fermi level are averaged over about 0.1 eV, so beside a steep edge they take in its tail.", "The rest of the states lies in shells that aren't named, such as most elements' outer s, or in no orbital, as between the atoms. Most metals' empty p shells aren't projected on, so their neighbours' counts and shares take in part of that weight.", "The d shell of Sc is wide enough to take in part of the neighbours' states, so its weight in the filled states and at the Fermi level can be too high."], "values": {"filled_shells": {"Sc 3d": {"electrons_per_atom": 2.1, "centre_eV": -2.42, "lower_mark_eV": -5.6, "upper_mark_eV": -0.3}, "Cu 3d": {"electrons_per_atom": 9.7, "centre_eV": -3.47, "lower_mark_eV": -4.6, "upper_mark_eV": -2.3}, "Al 3p": {"electrons_per_atom": 2.9, "centre_eV": -3.36, "lower_mark_eV": -6.6, "upper_mark_eV": -0.6}}, "states_at_the_fermi_level_per_eV_per_atom": 0.33, "mean_states_per_eV_per_atom_in_ranges_from_the_fermi_level": {"−1.5 to 0 eV": 0.41, "−0.3 to 0 eV": 0.35, "0 to 0.3 eV": 0.3, "0 to 1.5 eV": 0.32}, "shares_at_the_fermi_level_percent": {"Sc 3d": 31, "Al 3p": 28, "Cu 3d": 20, "the rest": 21}, "states_at_the_fermi_level_per_eV_per_atom_of_its_element": {"Sc 3d": 0.83, "Cu 3d": 0.1, "Al 3p": 0.37}}, "structure": {"cell": {"a": 4.238, "c": 6.016}, "sites": [["Sc", "1a", 0, 0, 0], ["Cu", "1d", 0.5, 0.5, 0.5], ["Cu", "4i", 0, 0.5, 0.2684], ["Al", "1b", 0, 0, 0.5], ["Al", "1c", 0.5, 0.5, 0]], "relaxed_in": "r²SCAN", "starting_structure": "a calculated one from the Open Quantum Materials Database"}, "ground_state": {"method": "r²SCAN", "program": "our DFT code", "energy_above_hull_meV_per_atom": 94, "magnetic_order": "none"}, "notes_on_the_results": {"notes": ["Within 1.5 eV of the Fermi level the density of states, per eV and atom and averaged over about 0.1 eV, is highest (0.50) at −1.10 eV. Within 1.5 eV of the Fermi level it is lowest (0.22) at +1.30 eV."]}, "run_times": {"this_property": ["Our DFT code, r²SCAN single point with density of states (8 atoms, 486 k-points, 2,816-point k-mesh for the density of states): 22 s on 16 vCPUs (Intel Xeon)."]}}